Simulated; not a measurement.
{"formula": "NbNiGa", "space_group": "P6_3/mmc", "property": "electric field gradients and quadrupole couplings", "method": {"name": "r²SCAN", "program": "our DFT code", "known_error": "In our tests on 74 crystals, 83 quadrupole couplings of various elements lay typically 10% from the measured ones, and within 25% four times in five, though small ones can be far off."}, "notes": ["The gradients are for atoms at rest. Vzz is the tensor's principal value of largest size. A coupling is the size of eQVzz/h, for the isotope's tabulated quadrupole moment Q (Stone, IAEA, INDC(NDS)-0833, 2021).", "The gradient at Ni is less sure than the known error says. In our repeats of gradients over 0.3 × 10²¹ V/m² that passed our other checks, our DFT code's and VASP's sizes differed by over a quarter at 17 of 48 sites of Ni and 12 of 44 of Ir, against 4% of all others."], "caution": "Some of these results are doubtful; see the notes after them.", "values": {"sites": {"Nb": {"Vzz_1e21_V_per_m2": -13.6, "asymmetry": 0.0, "isotope": "93Nb", "quadrupole_coupling_size_MHz": 105, "highest_NQR_line_MHz": 17.5}, "Ni": {"Vzz_1e21_V_per_m2": 0.72, "asymmetry": 0.0, "isotope": "61Ni", "quadrupole_coupling_size_MHz": 2.82, "highest_NQR_line_MHz": 1.41}, "Ga": {"Vzz_1e21_V_per_m2": 8.05, "asymmetry": 0.0, "Vzz_axis": "along c", "isotope": "69Ga", "quadrupole_coupling_size_MHz": 33.3, "highest_NQR_line_MHz": 16.6}}}, "structure": {"cell": {"a": 4.204, "c": 5.555}, "sites": [["Nb", "2a", 0, 0, 0], ["Ni", "2c", "1/3", "2/3", 0.25], ["Ga", "2d", "1/3", "2/3", 0.75]], "relaxed_in": "r²SCAN", "starting_structure": "a calculated one from the Alexandria database"}, "ground_state": {"method": "r²SCAN", "program": "our DFT code", "energy_above_hull_meV_per_atom": 75, "magnetic_order": "none"}, "notes_on_the_results": {"notes": ["By Löwdin's projections, Ga's p orbital along the axis of Vzz holds 0.82 electrons, and the two across it 0.92 each on average. These counts move charge from anions to cations, so they compare only between sites with like neighbours, and to about 0.03 electron. In our tests an imbalance of under 0.2 electron followed the gradient poorly.", "At Nb and Ni, a coarser mesh of k-points may change the gradient by up to a quarter, or by 0.04 × 10²¹ V/m² where it is small.", "The remaining notes are on the crystal's structure and ground state.", "The crystal lies 75 meV per atom above another structure of this formula, one from Alexandria in space group F-43m."]}, "run_times": {"this_property": ["Our DFT code, r²SCAN single point with electric field gradients, 2 runs (6 atoms): 30 s (2,700 k-points) and 48 s (5,445 k-points) on 4 vCPUs (Intel Xeon).", "Our DFT code, r²SCAN single point (6 atoms, 1,296 k-points): 11 s on 4 vCPUs (Intel Xeon).", "Together these used 5.9 vCPU-minutes."]}}